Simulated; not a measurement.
{"formula": "Mn3(PO4)2", "space_group": "P2_1/c", "property": "a calculation that gave no result", "of": {"calculation": "magnetocrystalline anisotropy", "settings": {"functional": "r2SCAN", "self-consistent": false}}, "method": {"name": "magnetocrystalline anisotropy, for the crystal as relaxed in r²SCAN+U (U = 1.7 eV on Mn)", "program": "dft"}, "notes": ["The remaining notes are on the crystal's structure and ground state.", "In our tests on oxides of divalent Mn or Ni, the gap in r²SCAN with a U was mostly too narrow, by up to 1.8 eV.", "r²SCAN+U can choose the wrong magnetic order, or give one to a crystal that really has none."], "caution": "The crystal's structure or ground state is in some doubt; see the notes after the results.", "structure": {"cell": {"a": 5.26, "b": 6.69, "c": 9.985, "beta": 116.44}, "sites": [["Mn", "2a", 0, 0, 0], ["Mn", "4e", 0.2846, 0.1568, 0.3729], ["P", "4e", 0.3432, 0.6664, 0.3066], ["O", "4e", 0.1313, 0.7088, 0.1432], ["O", "4e", 0.236, 0.0148, 0.8624], ["O", "4e", 0.3582, 0.1279, 0.1829], ["O", "4e", 0.3678, 0.6563, 0.9108]], "relaxed_in": "r²SCAN+U (U = 1.7 eV on Mn)", "starting_structure": "a measured one from the Crystallography Open Database"}, "ground_state": {"method": "r²SCAN+U", "program": "dft", "energy_above_hull_meV_per_atom": 0, "magnetic_order": "ferrimagnetic", "kind_of_order_is_decided_in_this_method": false}, "notes_on_the_results": {"notes": ["The anisotropy is not settled, since the spins' response to spin–orbit coupling comes out unstable. An unstable response may be the method's fault, or the calculated collinear order may be no minimum.", "The remaining notes are on the crystal's structure and ground state.", "The magnetic order is undecided, since the lowest states are too close to rank with confidence.", "The gap depends on the order: in r²SCAN+U and on the same k-points, another state, with opposed spins and no net moment, has a gap that is 0.24 eV wider."]}, "run_times": {"this_calculation": ["r²SCAN single point with force-theorem magnetic anisotropy, stopped by an error, 3 runs (26 atoms, 36 k-points, spin-polarised): 36 to 67 s each on 16 vCPUs (AMD EPYC), summing to 2.4 min."]}}